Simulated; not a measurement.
{"formula": "TiVS2", "space_group": "Pmma", "property": "altermagnetism and spin splitting", "method": {"name": "r²SCAN", "program": "The DFT code and BoltzTraP2 26.3.1", "known_error": "Its classing of a given order agreed with a second analysis for all 137 antiferromagnets in our tests, and r²SCAN overstated the largest splitting by 40% in the one metal that we set against photoemission (Yang et al., arXiv:2405.12575)."}, "notes": ["These values belong to the calculated collinear order, which may well not be the real one, and another order would have others.", "In the calculated order, spins are opposed in all of the Ti–Ti pairs at 3.00 Å and in all of the V–V pairs at 3.00 Å. The real crystal's pattern can be another.", "The remaining notes are on the crystal's structure and ground state.", "Without a U, r²SCAN can turn an insulating sulfide or selenide with moments into a metal, as r²SCAN did GaV₄S₈ in our tests, though most such metals had no gap in HSE06 either.", "r²SCAN can give a metal moments that are too large, or that the real one lacks, and can choose the wrong order."], "values": {"is_altermagnet": true, "largest_spin_moment_within_a_sphere_μB": 2.18, "wave_type": "d", "mean_splitting_in_the_top_1_eV_of_filled_states_eV": 0.063, "mean_splitting_in_the_bottom_1_eV_of_empty_states_eV": 0.079, "largest_splitting_in_those_filled_states_eV": 0.441, "largest_spin_polarisation_of_a_current_percent": null, "is_clearly_below_other_sorts_of_order": null, "best_other_order_less_best_altermagnet_meV_per_magnetic_atom": 13}, "structure": {"cell": {"a": 6.006, "b": 3.558, "c": 5.899}, "sites": [["Ti", "2a", 0, 0, 0], ["V", "2d", 0, 0.5, 0.5], ["S", "2e", 0.25, 0, 0.3431], ["S", "2f", 0.25, 0.5, 0.838]], "relaxed_in": "r²SCAN", "starting_structure": "a calculated one from the Alexandria database"}, "ground_state": {"method": "r²SCAN", "program": "dft", "energy_above_hull_meV_per_atom": 81, "magnetic_order": "antiferromagnetic"}, "notes_on_the_results": {"notes": ["It is an altermagnet, of d-wave type. No translation or inversion takes one spin's atoms to the other's, but a twofold rotation does. So the two spins' bands are split, with a sign that changes across two surfaces through Γ. Of the orders that were searched, the best that isn't an altermagnet lies 13 meV per Ti or V atom higher. That compares the best order of each sort on the structure and k-points of the search's rougher runs, and so leaves out what each gains by relaxing. An order that alternates from cell to cell is no altermagnet. For each of the 7 distinct ways to double the cell, the one that is most like this order was also run, with no atom moved from this order's own relaxed structure. The lowest of those, which alternates across the (100) planes, lies 30 meV per Ti or V atom higher. The energy that is given for the best other order counts the lowest of the doubled cells too.", "The splittings leave out spin–orbit coupling, and are between each band and the same band of the other spin at its k-point. A mean splitting is over a mesh of 1,009 k-points that is skewed to keep off the planes where symmetry allows no splitting. The largest splitting found in the top 1 eV of the filled states is 0.44 eV, between −0.56 and −0.12 eV from the Fermi level, at a point near k = (0.17, 0.01, 0.26). Bands are paired in order of energy, which understates a splitting where they cross. By BoltzTraP2, at 300 K and with one relaxation time for both spins, a current is polarised by 3% at most, which is less than the k-mesh resolves. Here k is in the reciprocal axes of the conventional cell.", "The remaining notes are on the crystal's structure and ground state.", "The crystal's relaxation began in space group Pmc2_1 with 8 atoms in the primitive cell, and ended within 0.03 Å of the higher symmetry of space group Pmma."]}, "run_times": {"this_property": ["r²SCAN single point with band energies (8 atoms, 672 k-points, bands at 504 k-points, spin-polarised): 23 s on 16 vCPUs (AMD EPYC).", "BoltzTraP2, band interpolation and Boltzmann transport for one spin (8 atoms, 4 bands, 440 irreducible k-points): 2 s on 16 vCPUs (AMD EPYC).", "r²SCAN single point, 8 runs (spin-polarised): from 10 s to 33 s (both of those: 16 atoms, 192 k-points) on 16 vCPUs, summing to 2.5 min.", "Together these used 46 vCPU-minutes."]}}